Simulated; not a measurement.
{"formula": "SrCu3Zr4O12", "space_group": "Im-3", "property": "refractive index and optical absorption", "method": {"name": "r²SCAN by independent particles, moved to HSE06's gap, without excitons, local fields, phonons or spin–orbit coupling", "program": "dft", "known_error": "We have no test on magnets, and in our tests on 54 other crystals with direct gaps over 1.2 eV, it missed the refractive index measured below the gap by 3% on average."}, "notes": ["The onsets share the error of HSE06's gap. In our tests on nine magnetic oxides of copper, HSE06's gap was always wider than the measured one, by 1.4 eV on average.", "The remaining notes are on the crystal's structure and ground state.", "r²SCAN can choose the wrong magnetic order, or give one to a crystal that really has none."], "caution": "Some of these results are doubtful; see the notes after them.", "structure": {"cell": {"a": 7.802}, "sites": [["Sr", "2a", 0, 0, 0], ["Cu", "6b", 0, 0.5, 0.5], ["Zr", "8c", 0.25, 0.25, 0.25], ["O", "24g", 0, 0.1686, 0.3098]], "relaxed_in": "r²SCAN", "starting_structure": "a calculated one from the Alexandria database"}, "values": {"refractive_index_at_long_wavelengths": 2.07, "electronic_permittivity": 4.3, "refractive_index_at_589_nm": 2.12, "abbe_number": 29, "onset_of_direct_absorption_at_1_per_μm_eV": 3.94, "onset_above_band_gap_eV": 0.24, "onset_of_direct_absorption_at_10_per_μm_eV": 3.98, "direct_absorption_at_589_nm_per_μm": 0, "efficiency_of_an_ideal_solar_cell_0.5_μm_thick_by_direct_absorption_percent": 0.1}, "ground_state": {"method": "r²SCAN", "program": "dft", "energy_above_hull_meV_per_atom": 69, "magnetic_order": "antiferromagnetic"}, "notes_on_the_results": {"notes": ["Every transition is moved up by 2.19 eV, which makes the least direct gap 3.80 eV, as in HSE06. The band gap in HSE06 is 3.70 eV, and without phonons nothing is absorbed between the two.", "The transition across r²SCAN's least direct gap is forbidden or nearly so: its Kane energy 2|p|²/m is under 0.01 eV. No transition at that point up to 3.0 eV higher has a mean Kane energy of 1 eV.", "Up to 11 eV, the mean ε₂, smoothed by 0.1 eV, has peaks of 1.8 at 4.0 eV, 1.6 at 5.6 eV, 5.1 at 8.3 eV and 4.6 at 9.1 eV.", "The shift exceeds the gap that it corrects, so the strength of the absorption near the edge is uncertain. Where that absorption is strong, the index is uncertain too, even at long wavelengths. In a magnet one shift for all transitions is crude, and those within an ion's own shell, which colour many such crystals, are missing.", "The remaining notes are on the crystal's structure and ground state.", "Without a U, the gap in r²SCAN of a compound with moments on an open d shell can be several times too narrow."]}, "run_times": {"this_property": ["HSE06 single point with band energies (40 atoms, 3×3×3 k-mesh, bands at 3 k-points, spin-polarised): 59 s on 32 vCPUs (AMD EPYC).", "r²SCAN single point with independent-particle optics (40 atoms, 108 k-points, 345 bands, k·p interpolation between the k-points, spin-polarised): 1.9 min on 16 vCPUs (AMD EPYC).", "r²SCAN single point with independent-particle optics (40 atoms, 108 k-points, 1 k-point for the optics, 105 empty bands, spin-polarised): 38 s on 16 vCPUs (AMD EPYC).", "Together these used 72 vCPU-minutes."]}}